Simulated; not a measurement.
{"formula": "Li2PaPd5", "space_group": "I4/mmm", "property": "Bader charges", "method": {"name": "r²SCAN, with Bader's analysis of the density", "program": "our DFT code", "known_error": "In our tests on over 100 crystals, our DFT code's and VASP's mean charges of an element differed by 0.01 e in the median, and by about 0.3 e at most, in perchlorates, where our DFT code's match a calculation with all the electrons."}, "notes": ["Sites are numbered by element in the order of the structure's list, and are given only where an element's atoms differ by 0.05 e or more.", "A Bader charge is not an oxidation state: in a salt it's usually smaller, and in an alloy it also counts how the atoms share the space.", "Our own script averages the atoms' charges, and gives any maximum of the density on a bond between two like atoms of a non-metal or metalloid to those atoms.", "Electrons between the atoms, as in an electride, count as an atom's unless the density has a maximum there.", "The values leave out spin–orbit coupling.", "The remaining notes are on the crystal's structure and ground state.", "Few compounds of Pa have been made, so a missing competing phase is likelier than usual.", "DFT can miss strong correlation in the 5f bands of protactinium, so the real states at the Fermi level may be quite different."], "structure": {"cell": {"a": 4.142, "c": 14.36}, "sites": [["Li", "4e", 0, 0, 0.2532], ["Pa", "2a", 0, 0, 0], ["Pd", "2b", 0, 0, 0.5], ["Pd", "8g", 0, 0.5, 0.1363]], "relaxed_in": "r²SCAN", "starting_structure": "a calculated one from the Alexandria database"}, "values": {"mean_charges_e": {"Li": 0.85, "Pa": 1.73, "Pd": -0.68}, "charges_of_unlike_sites_e": {"Pd1": -0.47, "Pd2": -0.74}, "mean_basin_volumes_Å3": {"Li": 3.1, "Pa": 17.7, "Pd": 19.9}}, "ground_state": {"method": "r²SCAN", "program": "our DFT code", "energy_above_hull_meV_per_atom": 0, "magnetic_order": "none"}, "run_times": {"this_property": ["Our DFT code, r²SCAN single point with Bader charges (8 atoms, 800 k-points): 42 s on 4 vCPUs (Intel Xeon)."]}}